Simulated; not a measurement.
{"formula": "Sr2MgZn3", "space_group": "Imm2", "property": "plasma frequency and Fermi velocity", "method": {"name": "r²SCAN", "program": "The DFT code and BoltzTraP2 26.3.1", "known_error": "In our tests on 28 metals, its plasma frequencies missed the measured ones by 13% in the median and were mostly too high, most of all in the magnets Fe and FeSn, at 1.7 and 2.6 times the measured."}, "notes": ["BoltzTraP2 interpolated the bands from 554 irreducible k-points. The sums over the Fermi surface are at 300 K, without spin–orbit coupling. The plasma frequency is Drude's, unscreened. All electrons are taken to have one mean free path λ, which isn't calculated. Correlations that make electrons heavier are left out."], "values": {"plasma_frequency_eV": 4.72, "rms_fermi_velocity_1e5_m_per_s": 5.7, "resistivity_times_mean_free_path_1e-16_ohm_m2": 13.7, "lowest_plasma_frequency_eV": 4.66, "highest_plasma_frequency_eV": 4.76, "resistivity_times_mean_free_path_along_best_axis_1e-16_ohm_m2": 13.1, "resistivity_times_mean_free_path_along_worst_axis_1e-16_ohm_m2": 14.6}, "structure": {"cell": {"a": 4.358, "b": 4.616, "c": 16.338}, "sites": [["Sr", "2a", 0, 0, 0], ["Sr", "2b", 0, 0.5, 0.2681], ["Mg", "2a", 0, 0, 0.5947], ["Zn", "2a", 0, 0, 0.4228], ["Zn", "2b", 0, 0.5, 0.6852], ["Zn", "2b", 0, 0.5, 0.8428]], "relaxed_in": "r²SCAN", "starting_structure": "a calculated one from the Alexandria database"}, "ground_state": {"method": "r²SCAN", "program": "dft", "energy_above_hull_meV_per_atom": 48, "magnetic_order": "none"}, "notes_on_the_results": {"notes": ["The plasma frequency is 4.76 eV along b, 4.74 along a and 4.66 along c, with a root mean square of 4.72. On their own k-mesh, these sums have 0.72 states per eV and atom at the Fermi level.", "The resistivity times λ is 13.1 × 10⁻¹⁶ Ω m² along b, 13.3 along a and 14.6 along c, with a harmonic mean of 13.7."]}, "run_times": {"this_property": ["r²SCAN single point with band energies (6 atoms, 288 k-points, bands at 93 k-points): 27 s on 4 vCPUs (AMD EPYC).", "r²SCAN single point with band energies, 4 runs (6 atoms, 288 k-points): from 10 s to 15 s (both of those: bands at 320 k-points) on 16 vCPUs (AMD EPYC), summing to 50 s.", "BoltzTraP2, band interpolation and Boltzmann transport, 3 runs (6 atoms, 7 bands): from 7 s (93 irreducible k-points) to 16 s (554 irreducible k-points) on 4 vCPUs (Intel Xeon), summing to 30 s.", "Together these used 17 vCPU-minutes."]}}